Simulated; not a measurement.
{"formula": "K2ZrSi3O9", "space_group": "P6_3/m", "property": "point defect", "of": {"defect": "interstitial H"}, "method": {"name": "HSE06 supercell at one k-point, with the atoms held where r²SCAN left them after a search in PBEsol, and corrected for its size", "program": "VASP 6.6.1, with our DFT code for the band gap and the permittivities, and pydefect 0.10.1 for the correction", "known_error": "Hydrogen's levels were 0.09 eV from measured ones on average in eight semiconductors, though in wide gaps it came out deep where a shallow state is also seen."}, "notes": ["Charges from +1 to −1 were calculated, in a supercell of 90 atoms whose images lie 10.2 Å apart. There, at one mean-value k-point, away from Γ, VASP relaxed twelve defect structures with PBEsol, and then, with r²SCAN, the best at each charge that the defect held. A relaxation stops, often at its first step in the second functional, once it is predicted to gain under 4 meV more in the first or 8 meV in the second, and that gain is counted. One that runs out of steps may have up to 50 meV left. The size correction (after Kumagai and Oba) uses a static permittivity of 8.8 to 9.4 by axis.", "Only its likeliest places were calculated, so a lower one may have been missed. Only the nearest neighbours are listed, so longer bonds may be left out.", "The remaining notes are on the crystal's structure and ground state.", "The gap in r²SCAN is typically 20 to 30% too narrow, by our tests."], "caution": "Some of these results are doubtful; see the notes after them.", "values": {"host_band_gap_eV": 6.68, "stable_charges": [1, -1], "transition_levels": [{"charges": "+1/-1", "above_valence_band_eV": 4.54, "below_conduction_band_eV": 2.14}]}, "structure": {"cell": {"a": 6.927, "c": 10.242}, "sites": [["K", "4f", "1/3", "2/3", 0.0547], ["Zr", "2b", 0, 0, 0], ["Si", "6h", 0.3859, 0.1241, 0.25], ["O", "6h", 0.4841, 0.3949, 0.25], ["O", "12i", 0.0161, 0.7611, 0.6167]], "relaxed_in": "r²SCAN", "starting_structure": "a measured one from the Crystallography Open Database"}, "ground_state": {"method": "r²SCAN", "program": "our DFT code", "energy_above_hull_meV_per_atom": 0, "magnetic_order": "none"}, "notes_on_the_results": {"notes": ["VASP then ran HSE06 on three of the defect's structures and on the perfect cell, with the atoms held. Those are the states that were stable in r²SCAN or might become so, and the hybrid hasn't tested any other charge. The valence-band top is the perfect cell's highest level, moved by r²SCAN's step from its k-point to the true top, and the gap of 6.7 eV is HSE06's by our DFT code.", "As the Fermi level rises through the gap, the defect's charge goes from +1 to −1. (+1/−1) lies 4.54 eV above the valence-band top and 2.14 eV below the conduction-band bottom. It takes more than one electron at once (negative U), and there the charge 0 lies 1.10 eV higher.", "Counting from the valence-band top, the study from r²SCAN's energies, in the same gap, has (+1/−1) at 4.46 eV.", "At a charge of +1, it has 1 O at 1.00 Å. At a charge of −1, it has 1 Si at 1.56 Å.", "HSE06 often makes so wide a gap too narrow, by a few tenths of an eV or, in the widest, by over 2 eV, so levels may lie further from one edge or both than is given, and one just inside the true gap may be missed."]}, "run_times": {"this_property": ["Our DFT code, r²SCAN single point (30 atoms, 48 k-points): 14 s on 4 vCPUs (Intel Xeon 6975P-C).", "Our DFT code, HSE06 single point with band energies (30 atoms, 18 k-points, bands at 1 k-point): 97 s on 16 vCPUs (Intel Xeon).", "Our DFT code, r²SCAN single point with band energies (30 atoms, 75 k-points, bands at 4 k-points): 9 s on 16 vCPUs (Intel Xeon).", "Our DFT code, r²SCAN DFPT Γ-point phonons, permittivity and Born charges with their ground state (30 atoms, 48 k-points, further k-points of its own for the field's response): 2.6 min on 16 vCPUs (Intel Xeon).", "pydefect, finite-size charge corrections, 14 runs: 2 to 3 s each on 4 vCPUs (AMD EPYC), summing to 32 s.", "Its runs, timed or not, include those on the perfect crystal, and the semilocal search for the defect's structures."]}}